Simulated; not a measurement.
{"formula": "Mg7NiO8", "space_group": "P4/mmm", "property": "barrier to an ion's migration", "of": {"ion": "O", "charge": -2, "mechanism": "vacancy", "path": "the easiest"}, "method": {"name": "HSE06 in a supercell, on paths from nudged elastic bands in the learned potential PET-OMat", "program": "The DFT code, with UPET 0.3.1 and ASE 3.30 for the paths", "known_error": "In our tests on 21 barriers of charged defects in insulators, nearly all of them vacancies, HSE06 missed the measured one by 0.16 eV on average and was too low in 17, where r²SCAN missed by 0.13 eV; none of those tests was on a magnet."}, "notes": ["The barrier is the least energy, above the lowest form of one isolated vacancy, at which the hops that were found join into an endless path. The energy to make the vacancy, its binding to other defects, and zero-point motion are left out.", "The potential's own figures come from structures that the learned potential PET-OMat relaxed and DFT didn't. The potential was trained on PBE, and has no notion of charge.", "HSE06 samples the supercell's whole zone with one special k-point.", "The limiting hop is that of DFT's path, and needn't be the one that sets the potential's own barrier.", "An element's sites are numbered in the order in which the structure lists them.", "The search follows a limited number of forms and hops, and can miss a lower path.", "Fixed settings of the search for hops, unless a run says otherwise: BFGS relaxes the defect's forms to 0.015 eV/Å or for 150 steps, whichever comes first. Each hop is first relaxed halfway along, in up to 5 of the roomiest ways past the atoms in between. Only hops that may bear on a barrier, and a few more, get a band, by one of those ways. Another way gets one only if its middle lies below that band's top, so a lower way can be missed. A band starts with 5 to 9 images between its ends, and has springs of 1 eV/Å² and the improved tangent. FIRE moves it to 0.3 eV/Å or for 25 steps, and then, with its top image climbing and looser limits for the others, to 0.04 eV/Å or for 80 steps. A band that passes a resting place is split there. A top image that hasn't settled is then moved on its own, by BFGS. A hop is given up if its ends relax to other places, if over 0.12 eV/Å is left on its top image, or if an atom jumps over 2.2 Å between images. In a larger cell BFGS relaxes each form and saddle to 0.01 eV/Å or for 110 steps, with a saddle kept from moving along its unstable mode, or along its band if none is found. It counts as lost there if its fastest atom's distance to one of its 4 nearest neighbours changes by over 0.3 Å. Any band still running 120 minutes into the search is stopped, and so is any relaxation at 180 minutes.", "Fixed settings of the denser bands in PET-OMat: up to 12 hops that still have no saddle, and may decide the easiest path or the barrier that was asked for, get such bands from two starts, and keep the lower. Those have 7 to 35 images between their ends, whatever number the run has set, and springs of 5 eV/Å². FIRE moves them whole for up to 250 steps, and only then do their top images climb, by BFGS. They are given up 220 minutes into the search, and in this potential the search's other two limits on time are 180 minutes longer than usual.", "Fixed settings of DFT's correction of a hop: it takes up to 10 quasi-Newton steps, which start from the potential's force constants and move no atom over 0.2 Å. They end once the next is predicted to change the energy by under 0.02 eV, or 0.06 after the last that is allowed, and that change is added. A saddle whose first forces reach 0.15 eV/Å (rms) is also tested by a step off it, if any step is left. HSE06 takes its own such steps after the semilocal functional's, from that one's geometry and force constants wherever it has settled the cell.", "The remaining notes are on the crystal's structure and ground state.", "In our tests on oxides of divalent Mn or Ni, the gap in r²SCAN with a U was mostly too narrow, by up to 1.8 eV.", "r²SCAN+U can choose the wrong magnetic order, or give one to a crystal that really has none."], "caution": "Some of these results are doubtful; see the notes after them.", "structure": {"cell": {"a": 4.203, "c": 8.399}, "sites": [["Mg", "1a", 0, 0, 0], ["Mg", "1b", 0, 0, 0.5], ["Mg", "1c", 0.5, 0.5, 0], ["Mg", "4i", 0, 0.5, 0.2513], ["Ni", "1d", 0.5, 0.5, 0.5], ["O", "2e", 0, 0.5, 0.5], ["O", "2f", 0, 0.5, 0], ["O", "2g", 0, 0, 0.2508], ["O", "2h", 0.5, 0.5, 0.2491]], "relaxed_in": "r²SCAN+U (U = 2.4 eV on Ni)", "starting_structure": "a calculated one, made by putting other elements into a structure from the Materials Project or the Crystallography Open Database and relaxing it with the learned potential PET-OMat"}, "values": {"barrier_eV": 2.39, "hops_calculated_in_DFT": [{"between": "O4 and O2", "length_Å": 2.97, "direction": "along ⟨201⟩", "saddle_above_the_lowest_form_eV": 2.39}, {"between": "O1 and O4", "length_Å": 2.98, "direction": "along ⟨201⟩", "saddle_above_the_lowest_form_eV": 2.4}, {"between": "O1 and O3", "length_Å": 2.97, "direction": "along ⟨201⟩", "saddle_above_the_lowest_form_eV": 2.42}, {"between": "O1 and O1", "length_Å": 2.97, "direction": "along ⟨110⟩", "saddle_above_the_lowest_form_eV": 2.43}, {"between": "O4 and O3", "length_Å": 2.97, "direction": "along ⟨110⟩", "saddle_above_the_lowest_form_eV": 2.62}], "energy_above_the_lowest_form_eV": {"O1": 0.0, "O4": 0.15, "O2": 0.27, "O3": 0.32}, "neighbours_of_the_moving_ion": {"at_the_limiting_saddle": "2 Mg at 1.81 Å, 4 more Mg at 2.55 Å and 4 O at 2.66 Å", "nearest_other_atom_there": "O at 3.33 Å", "nearest_Mg_there_had_they_not_moved": "1.49 Å", "nearest_Mg_when_it_is_on_its_lattice_site": "6 at 2.10 Å"}, "by_the_learned_potential_alone": {"barrier_without_size_correction_eV": 3.25, "energies_along_the_limiting_hop_without_size_correction_eV": [0.43, 1.24, 2.84, 3.81, 3.3, 1.98, 1.04], "limiting_hop_bows_by_Å": 0.0}}, "ground_state": {"method": "r²SCAN+U", "program": "dft", "energy_above_hull_meV_per_atom": 1, "magnetic_order": "antiferromagnetic"}, "notes_on_the_results": {"notes": ["The supercell has 64 atoms and repeats every 8.4 Å, with the crystal's lattice held. The vacancy is made by removing O²⁻, against a uniform background charge, so no polaron goes with it. The lattice is r²SCAN+U's, and HSE06's own could give another barrier. The potential has no notion of charge, so its own energies may be those of another charge.", "As the potential relaxes it in this supercell, without DFT, the vacancy is lowest at O1. It is 0.43 eV higher at O4, 1.04 eV higher at O2 and 1.18 eV higher at O3.", "The barrier isn't corrected for the strain between the defect and its periodic copies, which is often worth 0.1 eV. The potential's correction, from a cell of 320 atoms (15.7 Å), wasn't applied, since the potential misses HSE06's energy for a form or saddle here by over 0.2 eV. With the larger cell's energies, the potential's own barrier would go from 3.25 to 3.15 eV. No elastic band was run there, and its forms and saddles were only relaxed again, so one of them may have turned into another. By a sum over point charges, the charge's interaction with its copies makes the barrier too high by about 0.8 eV divided by the static permittivity, which wasn't calculated.", "For comparison, r²SCAN+U by the DFT code puts the limiting saddle 2.48 eV above the same form of the vacancy, in the same supercell, where HSE06 has 2.39.", "The supercell's net moment is 0.0 μB with the vacancy at rest, and 0.0 at the saddle. Each was started from one pattern of spins, and other states of the spins or orbitals, which weren't searched, could shift the barrier.", "On the vacancy and the saddle as r²SCAN+U had relaxed them, HSE06 found forces of 0.09 and 0.08 eV/Å (rms), for which the change from relaxing, under 0.02 eV, was only estimated.", "Of 18 candidate hops, the potential has a finished band for 7. The search dropped 11 of the 18 beforehand, for lying over about 8 eV halfway or for sliding to another resting place. With no correction for the cell's size, it has the limiting hop's top at 3.81 eV. The lowest hops that this calculation left to the potential are one from O2 to O3, of 2.98 Å along ⟨201⟩, with its top at 5.18 eV; one from O2 to O2, of 2.97 Å along ⟨110⟩, at 5.19 eV.", "HSE06's barrier was sought only for the easiest path. In the semilocal functional, the easiest path takes 2.56 eV, and joining hops into one network in all three directions takes 2.54 eV, by a calculation that rests partly on structures which only the potential relaxed. The barrier in three directions comes out the lower only by the two calculations' errors.", "The potential's own barrier is rough, as any over 3 eV is, since a potential learns few cells that are so squeezed. To the potential this lattice is squeezed, with a mean pressure of 5.7 GPa, which can shift its own values. PET-OMat learned the oxides and fluorides of Ni with a Hubbard U. PET-OMat takes no spins as input, and learned mostly from parallel ones.", "In the supercell the potential has 3.25 eV for the saddle that limits its own easiest path, and on the same structures, with no atom moved, a second potential, MACE-MPA-0, has 2.85 eV."]}, "run_times": {"this_property": ["PBEsol+U single point (32 atoms, 8 k-points, spin-polarised): 9 s on 4 vCPUs (AMD EPYC).", "HSE06 single point, 14 runs (spin-polarised): from 14 s (32 atoms, 8 k-points) to 99 s (63 atoms, 1 k-point, charged cell) on 16 vCPUs (AMD EPYC), summing to 12 min.", "r²SCAN+U single point, 47 runs (spin-polarised): from 10 s (32 atoms, 8 k-points) to 36 s (63 atoms, 1 k-point, charged cell) on 4 vCPUs (AMD EPYC), summing to 18 min.", "The learned potential PET-OMat, relaxations and nudged elastic bands for a vacancy's hops, then single points of the smaller cell in MACE-MPA-0 (63 atoms, at least 7 paths, minima and saddles relaxed again with 319 atoms): 3.6 min on 16 vCPUs (AMD EPYC).", "The learned potential PET-OMat, finite-difference Hessian to precondition DFT's steps, 9 runs (63 atoms): 28 to 56 s each on 4 vCPUs, summing to 6.0 min.", "Together these used 5.7 vCPU-hours."]}}